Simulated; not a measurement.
{"formula": "SmPtSi", "space_group": "I4_1md", "property": "optical response and colour of a metal", "method": {"name": "r²SCAN", "program": "our DFT code", "known_error": "In our tests on 21 metals, its reflectance near 633 nm missed the measured one by 4 percentage points in the median, but by 19 to 28 in copper, TiN and AuAl₂, and in an earlier test by 38 in VN."}, "notes": ["The spectrum is that of independent particles, without local fields or spin–orbit coupling. The free electrons' damping isn't calculated, but taken as 0.1 eV. The transitions between bands are smeared by 0.1 eV, and their lifetimes, which would smooth peaks and dips, are left out.", "A reflectance is a flat surface's at normal incidence, and the colour is that of its mirror reflection in daylight. They and ε are means over polarisations. The film is free-standing and has that mean ε, and the sunlight is AM1.5G. The sphere is far smaller than the wavelength, and a value for a range is a mean over photon energy.", "The 4f electrons of Sm are held in the core, so every transition from or to them is missing.", "The lowest plasmon is taken as the first energy at which ε₁ rises through zero with an ε₂ under 2, or under 5 if that zero is sharp. The strongest peak of energy loss can lie far higher. Over 8 eV ε₁ often grazes zero, so the plasmon can be many eV wide, and another zero could have counted. Its energy hasn't been tested against measurement.", "The remaining notes are on the crystal's structure and ground state.", "Sm is calculated as trivalent, with its 4f electrons held in the core, so their moment and levels are left out. Its PAW file is pslibrary's, regenerated with an added f projector that was set by agreement with VASP.", "The ground state's values with spin–orbit coupling are our DFT code's without it, plus the changes that VASP finds in r²SCAN, since our DFT code can't add it with our PAW files that hold 4f electrons in the core."], "values": {"unscreened_plasma_energy_of_free_electrons_eV": 3.91, "least_unscreened_plasma_energy_over_polarisations_eV": 3.67, "polarisation_of_plasmon_and_onset": "none, as they are those of the mean ε", "lowest_plasmon_eV": 15.17, "interband_onset_eV": null, "reflectance_percent": {"450 nm": 36, "550 nm": 52, "633 nm": 54, "650 nm": 55}, "permittivity_at_633_nm": {"ε1": -4.3, "ε2": 13}, "interband_ε2": {"0.5 eV": 54, "0.75 eV": 46, "1 eV": 34, "1.25 eV": 22, "1.5 eV": 20, "2 eV": 12, "3 eV": 7.2, "5 eV": 9.5}, "plasmonic_quality_−ε1/ε2_at_633_nm": 0.35, "colour_CIELAB": {"L*": 76, "a*": 0, "b*": 16, "C*": 16}, "sunlight_absorbed_by_an_opaque_piece_percent": 44, "daylight_through_a_10_nm_film_percent": 42, "width_of_hyperbolic_range_eV": 0.0, "absorption_of_a_small_sphere_in_water_um2_per_um3": {"400 to 700 nm": 26, "700 to 1350 nm": 6.5}, "mean_interband_ε2_from_800_to_2500_nm": 35}, "structure": {"cell": {"a": 4.168, "c": 14.339}, "sites": [["Sm", "4a", 0, 0, 0], ["Pt", "4a", 0, 0, 0.4124], ["Si", "4a", 0, 0, 0.5803]], "relaxed_in": "r²SCAN", "starting_structure": "a calculated one from the Materials Project"}, "ground_state": {"method": "r²SCAN", "program": "our DFT code", "energy_above_hull_meV_per_atom": 0, "magnetic_order_without_4f_moments": "none"}, "notes_on_the_results": {"notes": ["The free electrons' plasma energy is 3.91 eV (4.0 across c and 3.7 along c). The mean ε₁ first rises through zero at 2.57 eV, but with an ε₂ of 5.9 that is too damped to count as a plasmon. The lowest zero that is sharp, or has little loss, is the plasmon at 15.17 eV.", "Up to 8 eV, the mean ε₂ of the transitions between bands has a local peak of 9.6 at 4.3 eV. It is already over 1 at 0.3 eV, the lowest energy that is looked at, so no onset is given. A clear window, in which it stays under 1 just above the plasmon, is looked for only where the plasmon lies under 5 eV.", "At 633 nm, depending on the polarisation, it reflects 51% across c and 60% along c, a contrast of 9 points.", "Between 0.5 and 5 eV, a small sphere of it in water absorbs with its most prominent peak at 2.74 eV, where its cross-section for each volume is 36 μm² per μm³ and ε is −3.0 + 4.2i for the polarisation that absorbs most. By 5 eV that cross-section has risen further, to 46. The sphere's plasmon needs ε₁ near −3.5 and a small ε₂.", "From 2.35 eV to 2.99 eV, ε₁ is negative for one polarisation and positive for another, and that is the widest of several such stretches. But to count as hyperbolic it has to be larger in size than ε₂ in both, and no such range is 0.05 eV wide. Within that stretch it comes nearest at 2.76 eV, where ε is 4.3 + 7.0i across c and −2.7 + 4.1i along c."]}, "run_times": {"this_property": ["Our DFT code, r²SCAN single point with independent-particle optics (6 atoms, 512 k-points, 57 empty bands): 9.7 min on 4 vCPUs (AMD EPYC)."]}}